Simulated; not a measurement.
{"material": "amorphous Ge₁O₁.₇₁N₀.₁₉ on GaN", "family": "amorphous insulators on GaN and silicon carbide", "design": {"channel": "GaN", "host": "Ge", "guest": null, "share": 0.5, "nitrogen": 0.1}, "what": "one periodic stack of amorphous Ge₁O₁.₇₁N₀.₁₉ and GaN(0001), with two interfaces", "formula": "Ga120Ge42H18N128O81", "method": "Quenched from the melt with the learned potential PET-MAD, and partly relaxed in r²SCAN with the channel's inner planes held. The barriers use this stack's line-up, HSE06 edges for the channel, and dielectric-dependent PBE0 edges for the vibrating glass. The channel is two mirrored halves, whose backs are capped with hydrogen and face each other across a gap.", "check_against_measurements": {"summary": "Barriers for holes were compared with 18 photoemission values from three groups, mostly of simple oxides on GaN. A change of insulator within one group's values was 0.63 eV off, against 1.03 eV for predicting no change, but among the metal oxides alone it was hardly better than predicting no change. Barriers for electrons failed the same check (1.6 eV off, no better than no change), and oxynitrides, the interface's own dipole and the other properties are unchecked.", "properties": {"barrier for holes": {"bar": "missed, with an error in a change of 0.63 eV, where 0.5 was allowed and predicting no change gives 1.03", "least_change_taken_as_resolved": "0.65 eV"}}, "failed": {"barrier for electrons": "an error in a change of 1.63 eV, against a bar of 0.50 and 1.60 for predicting no change"}}, "known_limit": "Against 12 measured cases on GaN and SiC, ten of this method's conduction edges were within about 0.8 eV, as often high as low. MgO's was about 3 eV too low, and that of an oxide of Al and Ti 1.5 eV too high. So a change in the barrier for electrons between insulators was no better than predicting none.", "caveats": ["By our own rule, a cell is partly crystallised if its cations' strongest Bragg peak is over half a perfect crystal's. Glassy ones have 0.15 to 0.4 of it, and some lie between.", "The hybrid's gaps of these glasses can miss those of real films by about 2 eV either way. Silica's is 9.9 eV against a measured 8.9 (Afanas'ev and Stesmans, 2000), and MgO's barriers on GaN are 2.3 eV for holes and 0.1 for electrons, against a measured 1.2 and 2.8 (Supardan and colleagues, 2019)."], "quench_ps": 14.4, "partly_crystallised": false, "strongest_bragg_peak_of_the_cations": 0.183, "barriers_ev": {"electrons": 1.07, "holes": 1.617}, "r2scan_gap_at_one_k_point_ev": 2.25, "largest_force_left_ev_angstrom": 0.1, "structure_from_learned_potential": {"lattice_angstrom": [[9.567, 5.524, 0.0], [-9.567, 5.524, 0.0], [0.0, 0.0, 48.449]], "sites_fractional": [["Ga", 0.0051, 0.4998, 0.5759], ["Ga", 0.1698, 0.8323, 0.575], ["Ga", 0.0105, 0.9998, 0.5797], ["Ga", 0.1681, 0.3276, 0.5789], ["Ga", 0.3367, 0.6663, 0.579], ["Ga", 0.3376, 0.1675, 0.5778], ["Ga", 0.5024, 0.5003, 0.5836], ["Ga", 0.6726, 0.8399, 0.5826], ["Ga", 0.5034, 0.002, 0.5777], ["Ga", 0.6678, 0.3302, 0.5777], ["Ga", 0.8353, 0.664, 0.5815], ["Ga", 0.8427, 0.1723, 0.5776], ["N", 0.1711, 0.666, 0.5644], ["N", 0.3365, 0.9995, 0.5642], ["N", 0.171, 0.1646, 0.5643], ["N", 0.3372, 0.4981, 0.5675], ["N", 0.5041, 0.8332, 0.5666], ["N", 0.5048, 0.3374, 0.5667], ["N", 0.6692, 0.6686, 0.569], ["N", 0.8415, 0.0012, 0.5671], ["N", 0.6725, 0.168, 0.5644], ["N", 0.835, 0.4986, 0.566], ["N", 0.9982, 0.8265, 0.5655], ["N", 0.0083, 0.3372, 0.5642], ["Ga", 0.1678, 0.6666, 0.5245], ["Ga", 0.3343, 0.0007, 0.5247], ["Ga", 0.1666, 0.166, 0.5251], ["Ga", 0.3342, 0.4993, 0.5266], ["Ga", 0.5011, 0.8333, 0.5261], ["Ga", 0.5004, 0.3347, 0.526], ["Ga", 0.6666, 0.6669, 0.5274], ["Ga", 0.8342, 0.9992, 0.5264], ["Ga", 0.6675, 0.167, 0.5249], ["Ga", 0.8332, 0.5004, 0.5255], ["Ga", 0.9985, 0.8322, 0.5255], ["Ga", 0.0012, 0.3334, 0.5247], ["N", 0.0, 0.5, 0.5123], ["N", 0.1667, 0.8333, 0.5123], ["N", 0.0, 0.0, 0.5123], ["N", 0.1667, 0.3333, 0.5123], ["N", 0.3333, 0.6667, 0.5123], ["N", 0.3333, 0.1667, 0.5123], ["N", 0.5, 0.5, 0.5123], ["N", 0.6667, 0.8333, 0.5123], ["N", 0.5, 0.0, 0.5123], ["N", 0.6667, 0.3333, 0.5123], ["N", 0.8333, 0.6667, 0.5123], ["N", 0.8333, 0.1667, 0.5123], ["Ga", 0.0, 0.5, 0.4719], ["Ga", 0.1667, 0.8333, 0.4719], ["Ga", 0.0, 0.0, 0.4719], ["Ga", 0.1667, 0.3333, 0.4719], ["Ga", 0.3333, 0.6667, 0.4719], ["Ga", 0.3333, 0.1667, 0.4719], ["Ga", 0.5, 0.5, 0.4719], ["Ga", 0.6667, 0.8333, 0.4719], ["Ga", 0.5, 0.0, 0.4719], ["Ga", 0.6667, 0.3333, 0.4719], ["Ga", 0.8333, 0.6667, 0.4719], ["Ga", 0.8333, 0.1667, 0.4719], ["N", 0.1667, 0.6667, 0.4587], ["N", 0.3333, 1.0, 0.4587], ["N", 0.1667, 0.1667, 0.4587], ["N", 0.3333, 0.5, 0.4587], ["N", 0.5, 0.8333, 0.4587], ["N", 0.5, 0.3333, 0.4587], ["N", 0.6667, 0.6667, 0.4587], ["N", 0.8333, 1.0, 0.4587], ["N", 0.6667, 0.1667, 0.4587], ["N", 0.8333, 0.5, 0.4587], ["N", 0.0, 0.8333, 0.4587], ["N", 1.0, 0.3333, 0.4587], ["Ga", 0.1667, 0.6667, 0.4183], ["Ga", 0.3333, 1.0, 0.4183], ["Ga", 0.1667, 0.1667, 0.4183], ["Ga", 0.3333, 0.5, 0.4183], ["Ga", 0.5, 0.8333, 0.4183], ["Ga", 0.5, 0.3333, 0.4183], ["Ga", 0.6667, 0.6667, 0.4183], ["Ga", 0.8333, 1.0, 0.4183], ["Ga", 0.6667, 0.1667, 0.4183], ["Ga", 0.8333, 0.5, 0.4183], ["Ga", 0.0, 0.8333, 0.4183], ["Ga", 1.0, 0.3333, 0.4183], ["N", 0.0, 0.5, 0.4051], ["N", 0.1667, 0.8333, 0.4051], ["N", 0.0, 0.0, 0.4051], ["N", 0.1667, 0.3333, 0.4051], ["N", 0.3333, 0.6667, 0.4051], ["N", 0.3333, 0.1667, 0.4051], ["N", 0.5, 0.5, 0.4051], ["N", 0.6667, 0.8333, 0.4051], ["N", 0.5, 0.0, 0.4051], ["N", 0.6667, 0.3333, 0.4051], ["N", 0.8333, 0.6667, 0.4051], ["N", 0.8333, 0.1667, 0.4051], ["Ga", 0.0, 0.5, 0.3647], ["Ga", 0.1667, 0.8333, 0.3647], ["Ga", 0.0, 0.0, 0.3647], ["Ga", 0.1667, 0.3333, 0.3647], ["Ga", 0.3333, 0.6667, 0.3647], ["Ga", 0.3333, 0.1667, 0.3647], ["Ga", 0.5, 0.5, 0.3647], ["Ga", 0.6667, 0.8333, 0.3647], ["Ga", 0.5, 0.0, 0.3647], ["Ga", 0.6667, 0.3333, 0.3647], ["Ga", 0.8333, 0.6667, 0.3647], ["Ga", 0.8333, 0.1667, 0.3647], ["N", 0.1667, 0.6667, 0.3515], ["N", 0.3333, 1.0, 0.3515], ["N", 0.1667, 0.1667, 0.3515], ["N", 0.3333, 0.5, 0.3515], ["N", 0.5, 0.8333, 0.3515], ["N", 0.5, 0.3333, 0.3515], ["N", 0.6667, 0.6667, 0.3515], ["N", 0.8333, 1.0, 0.3515], ["N", 0.6667, 0.1667, 0.3515], ["N", 0.8333, 0.5, 0.3515], ["N", 0.0, 0.8333, 0.3515], ["N", 1.0, 0.3333, 0.3515], ["H", 0.3333, 1.0, 0.3304], ["H", 0.1667, 0.1667, 0.3304], ["H", 0.3333, 0.5, 0.3304], ["H", 0.5, 0.8333, 0.3304], ["H", 0.6667, 0.6667, 0.3304], ["H", 0.6667, 0.1667, 0.3304], ["H", 0.8333, 0.5, 0.3304], ["H", 0.0, 0.8333, 0.3304], ["H", 1.0, 0.3333, 0.3304], ["Ga", 0.0039, 0.4981, 0.0021], ["Ga", 0.1699, 0.8327, 0.0012], ["Ga", 0.9967, 0.9981, 0.0019], ["Ga", 0.1708, 0.3305, 0.0016], ["Ga", 0.3335, 0.6603, 0.0], ["Ga", 0.3298, 0.1623, 0.9991], ["Ga", 0.5014, 0.5014, 0.9995], ["Ga", 0.67, 0.8362, 0.0001], ["Ga", 0.5055, 0.9983, 0.0001], ["Ga", 0.6642, 0.333, 0.9996], ["Ga", 0.8361, 0.6626, 0.9987], ["Ga", 0.8403, 0.1736, 0.9999], ["N", 0.1701, 0.6682, 0.0138], ["N", 0.3365, 0.0001, 0.0119], ["N", 0.168, 0.161, 0.0144], ["N", 0.3357, 0.4972, 0.0144], ["N", 0.4987, 0.8288, 0.0135], ["N", 0.4942, 0.3295, 0.0124], ["N", 0.6738, 0.6683, 0.0122], ["N", 0.8341, 0.0043, 0.0144], ["N", 0.6692, 0.1698, 0.0132], ["N", 0.833, 0.4981, 0.0133], ["N", 0.0, 0.8286, 0.0124], ["N", 0.0056, 0.3335, 0.0143], ["Ga", 0.1678, 0.6669, 0.0538], ["Ga", 0.3343, 0.0007, 0.0533], ["Ga", 0.1674, 0.1661, 0.054], ["Ga", 0.3339, 0.4999, 0.0539], ["Ga", 0.4998, 0.8324, 0.0534], ["Ga", 0.4987, 0.3328, 0.0531], ["Ga", 0.6679, 0.6672, 0.053], ["Ga", 0.833, 0.0009, 0.0539], ["Ga", 0.6675, 0.1675, 0.0533], ["Ga", 0.8328, 0.4998, 0.0535], ["Ga", 0.9994, 0.8321, 0.0534], ["Ga", 0.0004, 0.3325, 0.0541], ["N", 0.0, 0.5, 0.0668], ["N", 0.1667, 0.8333, 0.0668], ["N", 0.0, 0.0, 0.0668], ["N", 0.1667, 0.3333, 0.0668], ["N", 0.3333, 0.6667, 0.0668], ["N", 0.3333, 0.1667, 0.0668], ["N", 0.5, 0.5, 0.0668], ["N", 0.6667, 0.8333, 0.0668], ["N", 0.5, 0.0, 0.0668], ["N", 0.6667, 0.3333, 0.0668], ["N", 0.8333, 0.6667, 0.0668], ["N", 0.8333, 0.1667, 0.0668], ["Ga", 0.0, 0.5, 0.1072], ["Ga", 0.1667, 0.8333, 0.1072], ["Ga", 0.0, 0.0, 0.1072], ["Ga", 0.1667, 0.3333, 0.1072], ["Ga", 0.3333, 0.6667, 0.1072], ["Ga", 0.3333, 0.1667, 0.1072], ["Ga", 0.5, 0.5, 0.1072], ["Ga", 0.6667, 0.8333, 0.1072], ["Ga", 0.5, 0.0, 0.1072], ["Ga", 0.6667, 0.3333, 0.1072], ["Ga", 0.8333, 0.6667, 0.1072], ["Ga", 0.8333, 0.1667, 0.1072], ["N", 0.1667, 0.6667, 0.1204], ["N", 0.3333, 1.0, 0.1204], ["N", 0.1667, 0.1667, 0.1204], ["N", 0.3333, 0.5, 0.1204], ["N", 0.5, 0.8333, 0.1204], ["N", 0.5, 0.3333, 0.1204], ["N", 0.6667, 0.6667, 0.1204], ["N", 0.8333, 1.0, 0.1204], ["N", 0.6667, 0.1667, 0.1204], ["N", 0.8333, 0.5, 0.1204], ["N", 0.0, 0.8333, 0.1204], ["N", 1.0, 0.3333, 0.1204], ["Ga", 0.1667, 0.6667, 0.1608], ["Ga", 0.3333, 1.0, 0.1608], ["Ga", 0.1667, 0.1667, 0.1608], ["Ga", 0.3333, 0.5, 0.1608], ["Ga", 0.5, 0.8333, 0.1608], ["Ga", 0.5, 0.3333, 0.1608], ["Ga", 0.6667, 0.6667, 0.1608], ["Ga", 0.8333, 1.0, 0.1608], ["Ga", 0.6667, 0.1667, 0.1608], ["Ga", 0.8333, 0.5, 0.1608], ["Ga", 0.0, 0.8333, 0.1608], ["Ga", 1.0, 0.3333, 0.1608], ["N", 0.0, 0.5, 0.174], ["N", 0.1667, 0.8333, 0.174], ["N", 0.0, 0.0, 0.174], ["N", 0.1667, 0.3333, 0.174], ["N", 0.3333, 0.6667, 0.174], ["N", 0.3333, 0.1667, 0.174], ["N", 0.5, 0.5, 0.174], ["N", 0.6667, 0.8333, 0.174], ["N", 0.5, 0.0, 0.174], ["N", 0.6667, 0.3333, 0.174], ["N", 0.8333, 0.6667, 0.174], ["N", 0.8333, 0.1667, 0.174], ["Ga", 0.0, 0.5, 0.2144], ["Ga", 0.1667, 0.8333, 0.2144], ["Ga", 0.0, 0.0, 0.2144], ["Ga", 0.1667, 0.3333, 0.2144], ["Ga", 0.3333, 0.6667, 0.2144], ["Ga", 0.3333, 0.1667, 0.2144], ["Ga", 0.5, 0.5, 0.2144], ["Ga", 0.6667, 0.8333, 0.2144], ["Ga", 0.5, 0.0, 0.2144], ["Ga", 0.6667, 0.3333, 0.2144], ["Ga", 0.8333, 0.6667, 0.2144], ["Ga", 0.8333, 0.1667, 0.2144], ["N", 0.1667, 0.6667, 0.2276], ["N", 0.3333, 1.0, 0.2276], ["N", 0.1667, 0.1667, 0.2276], ["N", 0.3333, 0.5, 0.2276], ["N", 0.5, 0.8333, 0.2276], ["N", 0.5, 0.3333, 0.2276], ["N", 0.6667, 0.6667, 0.2276], ["N", 0.8333, 1.0, 0.2276], ["N", 0.6667, 0.1667, 0.2276], ["N", 0.8333, 0.5, 0.2276], ["N", 0.0, 0.8333, 0.2276], ["N", 1.0, 0.3333, 0.2276], ["H", 0.3333, 1.0, 0.2487], ["H", 0.1667, 0.1667, 0.2487], ["H", 0.3333, 0.5, 0.2487], ["H", 0.5, 0.8333, 0.2487], ["H", 0.6667, 0.6667, 0.2487], ["H", 0.6667, 0.1667, 0.2487], ["H", 0.8333, 0.5, 0.2487], ["H", 0.0, 0.8333, 0.2487], ["H", 1.0, 0.3333, 0.2487], ["O", 0.5012, 0.6775, 0.7209], ["Ge", 0.829, 0.4755, 0.8407], ["Ge", 0.18, 0.2771, 0.685], ["O", 0.8632, 0.4111, 0.6607], ["O", 0.1926, 0.5474, 0.8678], ["O", 0.0144, 0.5335, 0.6155], ["O", 0.207, 0.6194, 0.7175], ["Ge", 0.0358, 0.65, 0.9462], ["O", 0.676, 0.0739, 0.6596], ["O", 0.6222, 0.1758, 0.8814], ["O", 0.1193, 0.4274, 0.7655], ["O", 0.96, 0.9904, 0.8729], ["O", 0.5211, 0.5435, 0.9627], ["O", 0.1669, 0.152, 0.7624], ["O", 0.4704, 0.8278, 0.8743], ["O", 0.0292, 0.619, 0.759], ["Ge", 0.6852, 0.0211, 0.9504], ["Ge", 0.9187, 0.3502, 0.9411], ["O", 0.1335, 0.8289, 0.8039], ["Ge", 0.8341, 0.4059, 0.6964], ["O", 0.5005, 0.4873, 0.6213], ["Ge", 0.081, 0.1489, 0.7321], ["Ge", 0.0735, 0.5086, 0.7397], ["O", 0.0394, 0.9675, 0.6157], ["O", 0.1739, 0.8577, 0.7094], ["N", 0.8359, 0.1879, 0.9602], ["O", 0.2427, 0.9809, 0.6611], ["Ge", 0.4952, 0.741, 0.6879], ["O", 0.4057, 0.623, 0.7751], ["Ge", 0.1234, 0.1459, 0.9482], ["O", 0.3362, 0.1498, 0.6149], ["O", 0.6258, 0.546, 0.6758], ["O", 0.8925, 0.5678, 0.8103], ["O", 0.1553, 0.3232, 0.7192], ["Ge", 0.4802, 0.8612, 0.9098], ["Ge", 0.0544, 0.6522, 0.7941], ["O", 0.2679, 0.9732, 0.7606], ["O", 0.4705, 0.9622, 0.7962], ["Ge", 0.7392, 0.1724, 0.8575], ["O", 0.9001, 0.04, 0.7375], ["O", 0.1301, 0.6688, 0.6642], ["O", 0.3427, 0.3275, 0.6699], ["Ge", 0.7186, 0.6166, 0.8805], ["O", 0.2457, 0.4172, 0.8168], ["O", 0.6778, 0.7428, 0.8692], ["O", 0.5251, 0.0061, 0.9627], ["Ge", 0.1435, 0.9979, 0.779], ["N", 0.851, 0.2118, 0.6154], ["O", 0.8208, 0.4134, 0.9219], ["Ge", 0.23, 0.0245, 0.6951], ["O", 0.6785, 0.8311, 0.7673], ["O", 0.4601, 0.6982, 0.9181], ["O", 0.9968, 0.9998, 0.9647], ["O", 0.6698, 0.0189, 0.8389], ["Ge", 0.6796, 0.1599, 0.6292], ["O", 0.6655, 0.8559, 0.6199], ["Ge", 0.0163, 0.1611, 0.8834], ["O", 0.3073, 0.6177, 0.9633], ["O", 0.6681, 0.2631, 0.7003], ["Ge", 0.511, 0.7581, 0.7526], ["O", 0.1793, 0.6184, 0.8085], ["Ge", 0.6971, 0.5748, 0.7094], ["Ge", 0.5134, 0.7092, 0.8588], ["Ge", 0.2149, 0.9453, 0.8325], ["O", 0.4725, 0.7549, 0.8267], ["O", 0.6703, 0.8395, 0.6788], ["O", 0.6857, 0.8749, 0.9637], ["Ge", 0.4368, 0.0016, 0.7637], ["O", 0.3355, 0.4154, 0.9197], ["O", 0.1696, 0.8195, 0.9602], ["Ge", 0.4378, 0.0865, 0.8814], ["O", 0.8951, 0.2098, 0.8734], ["O", 0.5553, 0.1766, 0.7553], ["O", 0.1045, 0.8529, 0.86], ["O", 0.7729, 0.3023, 0.833], ["Ge", 0.1769, 0.6794, 0.63], ["O", 0.134, 0.2718, 0.6146], ["Ge", 0.7311, 0.9503, 0.6503], ["O", 0.4583, 0.8799, 0.744], ["Ge", 0.4008, 0.5639, 0.9429], ["O", 0.1893, 0.8341, 0.6144], ["O", 0.9371, 0.3805, 0.7203], ["N", 0.1164, 0.0952, 0.6982], ["Ge", 0.8439, 0.4882, 0.6311], ["O", 0.6911, 0.332, 0.6181], ["O", 0.9131, 0.046, 0.6516], ["Ge", 0.2598, 0.9678, 0.9346], ["O", 0.423, 0.5247, 0.8631], ["Ge", 0.2285, 0.7505, 0.6944], ["O", 0.5228, 0.0426, 0.6142], ["O", 0.3901, 0.1393, 0.7097], ["Ge", 0.245, 0.5251, 0.7907], ["N", 0.3652, 0.1913, 0.8931], ["O", 0.8635, 0.6402, 0.9559], ["O", 0.9651, 0.8709, 0.7711], ["Ge", 0.4702, 0.4901, 0.6559], ["O", 0.4037, 0.5977, 0.6663], ["N", 0.0124, 0.499, 0.964], ["Ge", 0.4426, 0.3637, 0.9034], ["O", 0.1111, 0.9468, 0.9173], ["O", 0.4048, 0.8331, 0.6851], ["Ge", 0.1994, 0.9999, 0.628], ["Ge", 0.4916, 0.926, 0.8299], ["O", 0.8796, 0.7202, 0.8966], ["O", 0.0384, 0.3891, 0.9131], ["Ge", 0.06, 0.5233, 0.8907], ["Ge", 0.2453, 0.4372, 0.8525], ["O", 0.0442, 0.158, 0.9184], ["O", 0.6993, 0.5114, 0.8519], ["O", 0.6565, 0.9881, 0.9151], ["N", 0.3771, 0.9524, 0.9108], ["O", 0.1029, 0.6698, 0.9127], ["Ge", 0.0172, 0.8822, 0.8865], ["O", 0.1979, 0.0704, 0.8132], ["O", 0.5832, 0.429, 0.7305], ["O", 0.0708, 0.3169, 0.6655], ["O", 0.6303, 0.3585, 0.9634], ["O", 0.8294, 0.6279, 0.6198], ["Ge", 0.722, 0.4787, 0.9381], ["Ge", 0.5468, 0.2557, 0.7243], ["O", 0.2805, 0.114, 0.9563], ["O", 0.1883, 0.3065, 0.9648], ["N", 0.3872, 0.9965, 0.8469], ["O", 0.9372, 0.5254, 0.8692], ["O", 0.8504, 0.5663, 0.7043], ["O", 0.3072, 0.6577, 0.6167], ["Ge", 0.8327, 0.8681, 0.7498], ["Ge", 0.9896, 0.213, 0.6359], ["O", 0.1709, 0.2714, 0.8661], ["O", 0.7797, 0.74, 0.7243], ["N", 0.6232, 0.5016, 0.9098]]}, "structure_after_r2scan": {"lattice_angstrom": [[9.567, 5.524, 0.0], [-9.567, 5.524, 0.0], [0.0, 0.0, 48.449]], "sites_fractional": [["Ga", 0.0026, 0.5012, 0.5762], ["Ga", 0.1679, 0.8343, 0.5753], ["Ga", 0.006, 0.0007, 0.579], ["Ga", 0.1653, 0.328, 0.5792], ["Ga", 0.3335, 0.6678, 0.5794], ["Ga", 0.3349, 0.1679, 0.5782], ["Ga", 0.4992, 0.5021, 0.5839], ["Ga", 0.6701, 0.8416, 0.5827], ["Ga", 0.5011, 0.0032, 0.5777], ["Ga", 0.6659, 0.3322, 0.5775], ["Ga", 0.8332, 0.6665, 0.581], ["Ga", 0.8397, 0.1736, 0.5777], ["N", 0.1685, 0.6677, 0.5645], ["N", 0.3346, 0.0011, 0.5643], ["N", 0.1689, 0.166, 0.5644], ["N", 0.3342, 0.4995, 0.5678], ["N", 0.5016, 0.8342, 0.5668], ["N", 0.5021, 0.3387, 0.5671], ["N", 0.6664, 0.6699, 0.5691], ["N", 0.8381, 0.0027, 0.5669], ["N", 0.6702, 0.1697, 0.5644], ["N", 0.8331, 0.5002, 0.5659], ["N", 0.9969, 0.8283, 0.5653], ["N", 0.0062, 0.3387, 0.5644], ["Ga", 0.1675, 0.6668, 0.5247], ["Ga", 0.334, 0.0008, 0.5248], ["Ga", 0.1666, 0.1663, 0.5251], ["Ga", 0.3337, 0.4995, 0.5267], ["Ga", 0.5007, 0.8334, 0.5262], ["Ga", 0.4998, 0.3348, 0.5262], ["Ga", 0.6661, 0.6672, 0.5274], ["Ga", 0.8337, 0.9996, 0.5263], ["Ga", 0.6673, 0.1672, 0.5249], ["Ga", 0.8331, 0.5006, 0.5255], ["Ga", 0.9985, 0.8324, 0.5254], ["Ga", 0.0012, 0.3338, 0.5248], ["N", 0.0, 0.5, 0.5123], ["N", 0.1667, 0.8333, 0.5123], ["N", 0.0, 0.0, 0.5123], ["N", 0.1667, 0.3333, 0.5123], ["N", 0.3333, 0.6667, 0.5123], ["N", 0.3333, 0.1667, 0.5123], ["N", 0.5, 0.5, 0.5123], ["N", 0.6667, 0.8333, 0.5123], ["N", 0.5, 0.0, 0.5123], ["N", 0.6667, 0.3333, 0.5123], ["N", 0.8333, 0.6667, 0.5123], ["N", 0.8333, 0.1667, 0.5123], ["Ga", 0.0, 0.5, 0.4719], ["Ga", 0.1667, 0.8333, 0.4719], ["Ga", 0.0, 0.0, 0.4719], ["Ga", 0.1667, 0.3333, 0.4719], ["Ga", 0.3333, 0.6667, 0.4719], ["Ga", 0.3333, 0.1667, 0.4719], ["Ga", 0.5, 0.5, 0.4719], ["Ga", 0.6667, 0.8333, 0.4719], ["Ga", 0.5, 0.0, 0.4719], ["Ga", 0.6667, 0.3333, 0.4719], ["Ga", 0.8333, 0.6667, 0.4719], ["Ga", 0.8333, 0.1667, 0.4719], ["N", 0.1667, 0.6667, 0.4587], ["N", 0.3333, 1.0, 0.4587], ["N", 0.1667, 0.1667, 0.4587], ["N", 0.3333, 0.5, 0.4587], ["N", 0.5, 0.8333, 0.4587], ["N", 0.5, 0.3333, 0.4587], ["N", 0.6667, 0.6667, 0.4587], ["N", 0.8333, 1.0, 0.4587], ["N", 0.6667, 0.1667, 0.4587], ["N", 0.8333, 0.5, 0.4587], ["N", 0.0, 0.8333, 0.4587], ["N", 1.0, 0.3333, 0.4587], ["Ga", 0.1667, 0.6667, 0.4183], ["Ga", 0.3333, 1.0, 0.4183], ["Ga", 0.1667, 0.1667, 0.4183], ["Ga", 0.3333, 0.5, 0.4183], ["Ga", 0.5, 0.8333, 0.4183], ["Ga", 0.5, 0.3333, 0.4183], ["Ga", 0.6667, 0.6667, 0.4183], ["Ga", 0.8333, 1.0, 0.4183], ["Ga", 0.6667, 0.1667, 0.4183], ["Ga", 0.8333, 0.5, 0.4183], ["Ga", 0.0, 0.8333, 0.4183], ["Ga", 1.0, 0.3333, 0.4183], ["N", 0.0, 0.5, 0.4051], ["N", 0.1667, 0.8333, 0.4051], ["N", 0.0, 0.0, 0.4051], ["N", 0.1667, 0.3333, 0.4051], ["N", 0.3333, 0.6667, 0.4051], ["N", 0.3333, 0.1667, 0.4051], ["N", 0.5, 0.5, 0.4051], ["N", 0.6667, 0.8333, 0.4051], ["N", 0.5, 0.0, 0.4051], ["N", 0.6667, 0.3333, 0.4051], ["N", 0.8333, 0.6667, 0.4051], ["N", 0.8333, 0.1667, 0.4051], ["Ga", 0.0, 0.5, 0.3647], ["Ga", 0.1667, 0.8333, 0.3647], ["Ga", 0.0, 0.0, 0.3647], ["Ga", 0.1667, 0.3333, 0.3647], ["Ga", 0.3333, 0.6667, 0.3647], ["Ga", 0.3333, 0.1667, 0.3647], ["Ga", 0.5, 0.5, 0.3647], ["Ga", 0.6667, 0.8333, 0.3647], ["Ga", 0.5, 0.0, 0.3647], ["Ga", 0.6667, 0.3333, 0.3647], ["Ga", 0.8333, 0.6667, 0.3647], ["Ga", 0.8333, 0.1667, 0.3647], ["N", 0.1667, 0.6667, 0.3515], ["N", 0.3333, 1.0, 0.3515], ["N", 0.1667, 0.1667, 0.3515], ["N", 0.3333, 0.5, 0.3515], ["N", 0.5, 0.8333, 0.3515], ["N", 0.5, 0.3333, 0.3515], ["N", 0.6667, 0.6667, 0.3515], ["N", 0.8333, 1.0, 0.3515], ["N", 0.6667, 0.1667, 0.3515], ["N", 0.8333, 0.5, 0.3515], ["N", 0.0, 0.8333, 0.3515], ["N", 1.0, 0.3333, 0.3515], ["H", 0.3333, 1.0, 0.3304], ["H", 0.1667, 0.1667, 0.3304], ["H", 0.3333, 0.5, 0.3304], ["H", 0.5, 0.8333, 0.3304], ["H", 0.6667, 0.6667, 0.3304], ["H", 0.6667, 0.1667, 0.3304], ["H", 0.8333, 0.5, 0.3304], ["H", 0.0, 0.8333, 0.3304], ["H", 1.0, 0.3333, 0.3304], ["Ga", 0.0006, 0.4991, 0.0017], ["Ga", 0.1662, 0.8336, 0.0012], ["Ga", 0.9932, 0.9987, 0.0019], ["Ga", 0.1668, 0.3306, 0.0011], ["Ga", 0.3301, 0.662, 0.0004], ["Ga", 0.3255, 0.1629, 0.9987], ["Ga", 0.4977, 0.5028, 0.999], ["Ga", 0.6668, 0.8376, 0.9996], ["Ga", 0.5012, 0.9991, 0.0002], ["Ga", 0.6596, 0.3345, 0.9995], ["Ga", 0.8319, 0.6636, 0.9989], ["Ga", 0.8361, 0.1749, 0.9998], ["N", 0.1665, 0.6693, 0.0138], ["N", 0.3326, 0.0008, 0.0119], ["N", 0.1646, 0.162, 0.0142], ["N", 0.3317, 0.4973, 0.0141], ["N", 0.4961, 0.83, 0.0135], ["N", 0.49, 0.3308, 0.0124], ["N", 0.6698, 0.6694, 0.012], ["N", 0.8306, 0.0052, 0.0142], ["N", 0.6652, 0.1709, 0.0132], ["N", 0.8295, 0.4988, 0.0132], ["N", 0.9969, 0.8297, 0.0125], ["N", 0.0024, 0.3346, 0.0141], ["Ga", 0.1672, 0.667, 0.0539], ["Ga", 0.3338, 0.0009, 0.0533], ["Ga", 0.1671, 0.1665, 0.0539], ["Ga", 0.3333, 0.4996, 0.0537], ["Ga", 0.4995, 0.8327, 0.0534], ["Ga", 0.498, 0.333, 0.053], ["Ga", 0.6674, 0.6674, 0.0529], ["Ga", 0.8324, 0.001, 0.0538], ["Ga", 0.6669, 0.1677, 0.0533], ["Ga", 0.8322, 0.4998, 0.0535], ["Ga", 0.9988, 0.8322, 0.0535], ["Ga", 0.0001, 0.3328, 0.054], ["N", 0.0, 0.5, 0.0668], ["N", 0.1667, 0.8333, 0.0668], ["N", 0.0, 0.0, 0.0668], ["N", 0.1667, 0.3333, 0.0668], ["N", 0.3333, 0.6667, 0.0668], ["N", 0.3333, 0.1667, 0.0668], ["N", 0.5, 0.5, 0.0668], ["N", 0.6667, 0.8333, 0.0668], ["N", 0.5, 0.0, 0.0668], ["N", 0.6667, 0.3333, 0.0668], ["N", 0.8333, 0.6667, 0.0668], ["N", 0.8333, 0.1667, 0.0668], ["Ga", 0.0, 0.5, 0.1072], ["Ga", 0.1667, 0.8333, 0.1072], ["Ga", 0.0, 0.0, 0.1072], ["Ga", 0.1667, 0.3333, 0.1072], ["Ga", 0.3333, 0.6667, 0.1072], ["Ga", 0.3333, 0.1667, 0.1072], ["Ga", 0.5, 0.5, 0.1072], ["Ga", 0.6667, 0.8333, 0.1072], ["Ga", 0.5, 0.0, 0.1072], ["Ga", 0.6667, 0.3333, 0.1072], ["Ga", 0.8333, 0.6667, 0.1072], ["Ga", 0.8333, 0.1667, 0.1072], ["N", 0.1667, 0.6667, 0.1204], ["N", 0.3333, 1.0, 0.1204], ["N", 0.1667, 0.1667, 0.1204], ["N", 0.3333, 0.5, 0.1204], ["N", 0.5, 0.8333, 0.1204], ["N", 0.5, 0.3333, 0.1204], ["N", 0.6667, 0.6667, 0.1204], ["N", 0.8333, 1.0, 0.1204], ["N", 0.6667, 0.1667, 0.1204], ["N", 0.8333, 0.5, 0.1204], ["N", 0.0, 0.8333, 0.1204], ["N", 1.0, 0.3333, 0.1204], ["Ga", 0.1667, 0.6667, 0.1608], ["Ga", 0.3333, 1.0, 0.1608], ["Ga", 0.1667, 0.1667, 0.1608], ["Ga", 0.3333, 0.5, 0.1608], ["Ga", 0.5, 0.8333, 0.1608], ["Ga", 0.5, 0.3333, 0.1608], ["Ga", 0.6667, 0.6667, 0.1608], ["Ga", 0.8333, 1.0, 0.1608], ["Ga", 0.6667, 0.1667, 0.1608], ["Ga", 0.8333, 0.5, 0.1608], ["Ga", 0.0, 0.8333, 0.1608], ["Ga", 1.0, 0.3333, 0.1608], ["N", 0.0, 0.5, 0.174], ["N", 0.1667, 0.8333, 0.174], ["N", 0.0, 0.0, 0.174], ["N", 0.1667, 0.3333, 0.174], ["N", 0.3333, 0.6667, 0.174], ["N", 0.3333, 0.1667, 0.174], ["N", 0.5, 0.5, 0.174], ["N", 0.6667, 0.8333, 0.174], ["N", 0.5, 0.0, 0.174], ["N", 0.6667, 0.3333, 0.174], ["N", 0.8333, 0.6667, 0.174], ["N", 0.8333, 0.1667, 0.174], ["Ga", 0.0, 0.5, 0.2144], ["Ga", 0.1667, 0.8333, 0.2144], ["Ga", 0.0, 0.0, 0.2144], ["Ga", 0.1667, 0.3333, 0.2144], ["Ga", 0.3333, 0.6667, 0.2144], ["Ga", 0.3333, 0.1667, 0.2144], ["Ga", 0.5, 0.5, 0.2144], ["Ga", 0.6667, 0.8333, 0.2144], ["Ga", 0.5, 0.0, 0.2144], ["Ga", 0.6667, 0.3333, 0.2144], ["Ga", 0.8333, 0.6667, 0.2144], ["Ga", 0.8333, 0.1667, 0.2144], ["N", 0.1667, 0.6667, 0.2276], ["N", 0.3333, 1.0, 0.2276], ["N", 0.1667, 0.1667, 0.2276], ["N", 0.3333, 0.5, 0.2276], ["N", 0.5, 0.8333, 0.2276], ["N", 0.5, 0.3333, 0.2276], ["N", 0.6667, 0.6667, 0.2276], ["N", 0.8333, 1.0, 0.2276], ["N", 0.6667, 0.1667, 0.2276], ["N", 0.8333, 0.5, 0.2276], ["N", 0.0, 0.8333, 0.2276], ["N", 1.0, 0.3333, 0.2276], ["H", 0.3333, 1.0, 0.2487], ["H", 0.1667, 0.1667, 0.2487], ["H", 0.3333, 0.5, 0.2487], ["H", 0.5, 0.8333, 0.2487], ["H", 0.6667, 0.6667, 0.2487], ["H", 0.6667, 0.1667, 0.2487], ["H", 0.8333, 0.5, 0.2487], ["H", 0.0, 0.8333, 0.2487], ["H", 1.0, 0.3333, 0.2487], ["O", 0.4808, 0.6921, 0.721], ["Ge", 0.8066, 0.49, 0.8406], ["Ge", 0.1674, 0.2914, 0.6865], ["O", 0.8536, 0.4211, 0.6616], ["O", 0.1664, 0.5587, 0.8665], ["O", 0.0089, 0.539, 0.6157], ["O", 0.1875, 0.6268, 0.7174], ["Ge", 0.0227, 0.6531, 0.9462], ["O", 0.6713, 0.0822, 0.6598], ["O", 0.6048, 0.1831, 0.8815], ["O", 0.0955, 0.4389, 0.7668], ["O", 0.948, 0.0071, 0.8723], ["O", 0.5138, 0.5509, 0.9623], ["O", 0.1329, 0.1682, 0.7652], ["O", 0.4571, 0.8437, 0.8745], ["O", 0.015, 0.6368, 0.7591], ["Ge", 0.677, 0.0242, 0.9503], ["Ge", 0.9074, 0.3533, 0.9411], ["O", 0.1138, 0.8456, 0.8038], ["Ge", 0.818, 0.4202, 0.6969], ["O", 0.4885, 0.4941, 0.6219], ["Ge", 0.0579, 0.1629, 0.7334], ["Ge", 0.0552, 0.5217, 0.7405], ["O", 0.0252, 0.9673, 0.6154], ["O", 0.1551, 0.864, 0.7103], ["N", 0.8258, 0.1918, 0.9602], ["O", 0.2125, 0.982, 0.6621], ["Ge", 0.4805, 0.7536, 0.6877], ["O", 0.3834, 0.6305, 0.7747], ["Ge", 0.1036, 0.1431, 0.9471], ["O", 0.3247, 0.1489, 0.6153], ["O", 0.6111, 0.5609, 0.6763], ["O", 0.8773, 0.5837, 0.8107], ["O", 0.1322, 0.3366, 0.72], ["Ge", 0.4685, 0.8734, 0.9101], ["Ge", 0.0382, 0.6686, 0.7944], ["O", 0.2427, 0.0014, 0.7601], ["O", 0.4241, 0.9634, 0.7965], ["Ge", 0.7189, 0.1854, 0.8562], ["O", 0.8759, 0.0489, 0.736], ["O", 0.1184, 0.6769, 0.6643], ["O", 0.3299, 0.3408, 0.6714], ["Ge", 0.7029, 0.6323, 0.8814], ["O", 0.2219, 0.4272, 0.8173], ["O", 0.659, 0.7567, 0.8703], ["O", 0.5156, 0.006, 0.9626], ["Ge", 0.116, 0.0144, 0.7806], ["N", 0.8456, 0.2159, 0.6153], ["O", 0.8084, 0.418, 0.9225], ["Ge", 0.2108, 0.0313, 0.6963], ["O", 0.6524, 0.8529, 0.7671], ["O", 0.4495, 0.71, 0.9179], ["O", 0.984, 0.9972, 0.9647], ["O", 0.6478, 0.0361, 0.8362], ["Ge", 0.6742, 0.1655, 0.6291], ["O", 0.6635, 0.8664, 0.6198], ["Ge", 0.9969, 0.1757, 0.8837], ["O", 0.2989, 0.6237, 0.9637], ["O", 0.6521, 0.2773, 0.6999], ["Ge", 0.4838, 0.7701, 0.7527], ["O", 0.1653, 0.6378, 0.8085], ["Ge", 0.6778, 0.5848, 0.7102], ["Ge", 0.4966, 0.7238, 0.8586], ["Ge", 0.1939, 0.958, 0.8332], ["O", 0.4544, 0.769, 0.8266], ["O", 0.6566, 0.8465, 0.679], ["O", 0.6777, 0.8772, 0.9631], ["Ge", 0.4047, 0.0113, 0.7636], ["O", 0.3246, 0.4284, 0.9196], ["O", 0.157, 0.8225, 0.96], ["Ge", 0.4202, 0.095, 0.8818], ["O", 0.8794, 0.2223, 0.87], ["O", 0.5319, 0.1835, 0.755], ["O", 0.085, 0.8629, 0.8608], ["O", 0.7466, 0.3166, 0.8325], ["Ge", 0.1706, 0.685, 0.6306], ["O", 0.1276, 0.273, 0.615], ["Ge", 0.7257, 0.9573, 0.6507], ["O", 0.4195, 0.8834, 0.7445], ["Ge", 0.3953, 0.5762, 0.9427], ["O", 0.184, 0.8396, 0.6148], ["O", 0.9156, 0.3937, 0.7218], ["N", 0.109, 0.1133, 0.7008], ["Ge", 0.8385, 0.4946, 0.6312], ["O", 0.6876, 0.3371, 0.618], ["O", 0.9079, 0.0529, 0.6527], ["Ge", 0.2462, 0.9724, 0.9352], ["O", 0.4034, 0.5403, 0.8629], ["Ge", 0.2134, 0.7608, 0.6949], ["O", 0.5181, 0.0489, 0.6139], ["O", 0.3826, 0.1356, 0.7067], ["Ge", 0.2246, 0.5375, 0.7913], ["N", 0.3482, 0.2006, 0.8933], ["O", 0.8532, 0.6442, 0.9562], ["O", 0.9379, 0.886, 0.7726], ["Ge", 0.4563, 0.5012, 0.6564], ["O", 0.3893, 0.6096, 0.6661], ["N", 0.0051, 0.5028, 0.9634], ["Ge", 0.4288, 0.3717, 0.9039], ["O", 0.1022, 0.9641, 0.9175], ["O", 0.389, 0.8447, 0.6848], ["Ge", 0.1843, 0.0011, 0.6283], ["Ge", 0.4674, 0.9378, 0.8295], ["O", 0.8629, 0.7379, 0.8978], ["O", 0.0185, 0.3906, 0.9114], ["Ge", 0.0348, 0.5281, 0.8901], ["Ge", 0.2257, 0.4502, 0.8529], ["O", 0.013, 0.1561, 0.919], ["O", 0.6834, 0.5355, 0.8513], ["O", 0.6468, 0.9973, 0.9149], ["N", 0.3644, 0.9622, 0.9113], ["O", 0.0837, 0.6751, 0.9124], ["Ge", 0.001, 0.8981, 0.8871], ["O", 0.1725, 0.0834, 0.8149], ["O", 0.56, 0.4346, 0.7298], ["O", 0.0612, 0.328, 0.6653], ["O", 0.6201, 0.3645, 0.9638], ["O", 0.8232, 0.6323, 0.6193], ["Ge", 0.709, 0.4839, 0.9381], ["Ge", 0.5271, 0.2625, 0.7238], ["O", 0.2696, 0.1158, 0.9572], ["O", 0.1704, 0.3033, 0.9639], ["N", 0.3661, 0.0082, 0.8474], ["O", 0.9056, 0.5295, 0.8706], ["O", 0.8332, 0.5809, 0.7042], ["O", 0.3008, 0.6645, 0.6169], ["Ge", 0.807, 0.8815, 0.7507], ["Ge", 0.9836, 0.219, 0.6362], ["O", 0.1569, 0.2883, 0.8683], ["O", 0.7538, 0.744, 0.7272], ["N", 0.6118, 0.5069, 0.9096]]}, "definitions": "The barrier for holes is the channel's valence edge less the insulator's, and that for electrons is the insulator's conduction edge less the channel's. By our own rule, the glass's valence edge passes over one filled level for every 20 anions, which in oxides usually puts it 0.2 to 0.7 eV under the highest, and with nitrogen can put it further. Its conduction edge passes over up to as many empty levels that are spread over fewer than ten atoms.", "run_times": ["r²SCAN and HSE06 on the channel's crystal (4 atoms): 11 s on 16 vCPUs (Intel Xeon).", "melt, quench and vibrations of the glass with PET-MAD, 6 runs (116 atoms): 1,190 to 2,680 s each on 4 vCPUs (AMD EPYC, Intel Xeon).", "r²SCAN relaxation of the glass in the DFT code, 6 runs (116 atoms): 173 to 667 s each on 16 vCPUs (AMD EPYC).", "levels of the glass in the DFT code, once with HSE06 and twice with dielectric-dependent PBE0, 6 runs (116 atoms): 464 to 934 s each on 16 vCPUs (AMD EPYC).", "melt and quench of the insulator on the channel with PET-MAD, 10 runs (299 atoms): 878 to 6,453 s each on 16 vCPUs (AMD EPYC, Intel Xeon).", "r²SCAN relaxation of the stack in the DFT code, 10 runs (389 atoms): 375 to 1,985 s each on 16 vCPUs (AMD EPYC, Intel Xeon)."]}